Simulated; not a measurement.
{"formula": "BP", "space_group": "F-43m", "property": "point defect", "of": {"defect": "Si on B's site"}, "method": {"name": "HSE06 supercell at one k-point, with the atoms relaxed from where r²SCAN left them after a search in PBEsol, and corrected for its size, with r²SCAN's changes of energy in a larger supercell of 128 atoms", "program": "VASP 6.6.1, with our DFT code for the band gap and the permittivities, and pydefect 0.10.1 for the correction", "known_error": "Twenty donors' levels were 0.13 eV from measured ones on average, but the eight deeper than 0.1 eV were 0.3 off and the worst 1.2; those tests had no larger supercell and no relaxation in the hybrid."}, "notes": ["Charges from +1 to −1 were calculated, in a supercell of 54 atoms whose images lie 9.6 Å apart. There, at one mean-value k-point, away from Γ, VASP relaxed eight defect structures with PBEsol, and then, with r²SCAN, the best at each charge that the defect held. A relaxation stops, often at its first step in the second functional, once it is predicted to gain under 4 meV more in the first or 8 meV in the second, and that gain is counted. One that runs out of steps may have up to 50 meV left. The size correction (after Kumagai and Oba) uses a static permittivity of 8.8.", "A DX centre isn't ruled out, since the search has missed that deep state of charge −1 in other such donors. Only the nearest neighbours are listed, so longer bonds may be left out.", "A shallow level's depth isn't the hybrid's own, since the model takes its mass and permittivity from the study in r²SCAN.", "The remaining notes are on the crystal's structure and ground state.", "The gap in r²SCAN is typically 20 to 30% too narrow, by our tests."], "structure": {"cell": {"a": 4.537}, "sites": [["B", "4a", 0, 0, 0], ["P", "4c", 0.25, 0.25, 0.25]], "relaxed_in": "r²SCAN", "starting_structure": "a measured one from the Crystallography Open Database"}, "values": {"host_band_gap_eV": 1.96, "stable_charges": [1, 0], "further_charges_may_be_stable": true, "transition_levels": [{"charges": "+1/0", "above_valence_band_eV": 1.91, "below_conduction_band_eV": 0.06, "kind": "shallow donor"}]}, "ground_state": {"method": "r²SCAN", "program": "our DFT code", "energy_above_hull_meV_per_atom": 0, "magnetic_order": "none"}, "notes_on_the_results": {"notes": ["VASP then relaxed the perfect cell and two of the defect's structures in HSE06, on the same lattice. The perfect cell's atoms hardly moved. The valence-band top is the perfect cell's highest level, moved by r²SCAN's step from its k-point to the true top, and the gap of 2.0 eV is HSE06's by our DFT code.", "With r²SCAN, VASP also relaxed the states that are stable or nearly so in a larger supercell, of 128 atoms whose images lie 12.8 Å apart, and corrected them likewise. That changed their energies by −0.08 eV at +1. HSE06 wasn't run in that cell, and its energies at those charges are given the same changes.", "As the Fermi level rises through the gap, the defect's charge goes from +1 to 0. (+1/0) is shallow: no deeper state of its electron was found, and a hydrogen-like model with a calculated band mass of 0.31 free-electron masses binds it by roughly 0.055 eV. No negative state was found to be stable in the gap.", "Counting from the valence-band top, the study from r²SCAN's energies, in the same gap, has (+1/0) shallow, about 0.055 eV from the conduction-band bottom by a hydrogen-like model.", "At a charge of +1, it has 4 P at 2.16 Å, where B had 4 P at 1.96 Å.", "The defect's own relaxation in HSE06 gained 0.02 eV at +1 and 0.00 eV at 0."]}, "run_times": {"this_property": ["Our DFT code, r²SCAN single point (2 atoms, 7×7×7 k-mesh): 2 s on 4 vCPUs (AMD EPYC).", "Our DFT code, HSE06 single point with band energies (2 atoms, 9×9×9 k-mesh, bands at 3 k-points): 10 s on 16 vCPUs (AMD EPYC).", "Our DFT code, r²SCAN single point with band energies (2 atoms, 9×9×9 k-mesh, bands at 4 k-points): 2 s on 4 vCPUs (AMD EPYC).", "Our DFT code, r²SCAN DFPT Γ-point phonons, permittivity and Born charges with their ground state (2 atoms, 7×7×7 k-mesh, 7×7×7 k-mesh for the density and further k-points of its own for the field's response): 4 s on 4 vCPUs (AMD EPYC).", "pydefect, finite-size charge corrections, 9 runs: 2 s each on 4 vCPUs, summing to 18 s.", "Its runs, timed or not, include those on the perfect crystal, and the semilocal search for the defect's structures."]}}